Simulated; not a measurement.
{"formula": "CaLaGa", "space_group": "Cmcm", "property": "magnetic ground state among collinear orders", "method": {"name": "r²SCAN", "program": "dft", "known_error": "On metals with no moment on V to Ni or in an f shell in our tests, it told rightly whether a magnet has a net moment or is an antiferromagnet in 4 of 7, gave moments to 7 of 18 that have no magnetic order, and made weak magnets' moments several times too large. Its competing phases and elements may have used any of our builds. Put on one zero, their energies agreed within 0.13 meV per atom in nine of ten, but about one magnetic run in fifty ended in another state."}, "notes": ["The polarisation is averaged over about 0.1 eV.", "r²SCAN can give a metal moments that are too large, or that the real one lacks, and can choose the wrong order."], "caution": "Some of these results are doubtful; see the notes after them.", "structure": {"cell": {"a": 4.551, "b": 20.404, "c": 4.261}, "sites": [["Ca", "4c", 0, 0.1949, 0.25], ["La", "4c", 0, 0.4213, 0.25], ["Ga", "4c", 0, 0.0378, 0.25]], "relaxed_in": "r²SCAN", "starting_structure": "a calculated one from the Alexandria database"}, "values": {"magnetic_order": "ferromagnetic", "kind_of_order_is_decided_in_this_method": true, "net_moment_μB_per_formula_unit": 0.11, "magnetisation_T": 0.013, "spin_polarisation_at_fermi_level_percent": 65, "list_of_orders": [{"order": "parallel spins", "energy_meV_per_magnetic_atom": -56}, {"order": "weak moments", "energy_meV_per_magnetic_atom": -34}, {"order": "no moments", "energy_meV_per_magnetic_atom": 0}]}, "ground_state": {"method": "r²SCAN", "program": "dft", "energy_above_hull_meV_per_atom": 64}, "notes_on_the_results": {"notes": ["By their coarse meshes of k-points, the list's energies can be several meV off.", "The crystal lies 64 meV per atom above another structure of this formula, one from Alexandria in space group P6_3/mmc.", "The moment lies between the atoms.", "This is the lowest state found from eight collinear starts. The list's distances and energies, per La, are from rougher runs with fewer k-points, on the structure relaxed from parallel spins. With the two compared states relaxed and with the full k-points, the best other state lies 23 meV per La higher. Most of the moment lies outside the spheres of the atoms that count as magnetic, so these energies aren't couplings between those atoms' spins. The list leaves out further states, from −22 up."]}}